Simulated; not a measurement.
{"formula": "LiAg2F4", "space_group": "Fddd", "property": "magnetic ordering temperature, exchange couplings and magnons", "method": {"name": "r²SCAN linear response, with a classical Monte Carlo", "program": "The DFT code and UppASD 6.0.2"}, "notes": ["These values belong to the calculated collinear order, which may well not be the real one, and another order would have others.", "The spins are turned slightly, with all the electrons free to relax, and the energy is mapped on E = −Σ J e·e over pairs of unit vectors, so a positive J favours parallel spins.", "The Curie–Weiss temperature is much rougher than an ordering temperature, and can have the wrong sign where couplings compete.", "A coupling's neighbours are the number of such pairs that an atom of its first site has, on average.", "The remaining notes are on the crystal's structure and ground state.", "Without a U, r²SCAN can turn an insulating oxide or halide with moments into a metal.", "r²SCAN can give a metal moments that are too large, or that the real one lacks, and can choose the wrong order."], "caution": "Some of these results are doubtful; see the notes after them.", "structure": {"origin_choice": 2, "cell": {"a": 6.186, "b": 9.836, "c": 12.27}, "sites": [["Li", "8a", 0.125, 0.125, 0.125], ["Ag", "16f", 0.125, 0.4684, 0.125], ["F", "32h", 0.0476, 0.2597, 0.4528]], "relaxed_in": "r²SCAN", "starting_structure": "a calculated one from the Materials Project"}, "values": {"curie_temperature_K": 52, "mean_field_temperature_K": 151, "curie_weiss_temperature_K": 151, "model_keeps_the_order": true, "magnon_bandwidth_meV": 366, "spin_wave_stiffness_meV_Å2": 120, "exchange_stiffness_pJ_per_m": 0.52, "mean_spins_with_what_they_induce_μB": {"Ag": 0.5}, "chief_couplings": [{"pair": "Ag–Ag", "distance_Å": 3.08, "neighbours": 1, "J_meV": 0.09}, {"pair": "Ag–Ag", "distance_Å": 3.49, "neighbours": 2, "J_meV": 21.3}, {"pair": "Ag–Ag", "distance_Å": 3.6, "neighbours": 2, "J_meV": -0.08}, {"pair": "Ag–Ag", "distance_Å": 4.22, "neighbours": 4, "J_meV": 0.7}, {"pair": "Ag–Ag", "distance_Å": 6.87, "neighbours": 2, "J_meV": -3.6}, {"pair": "Ag–Ag", "distance_Å": 6.87, "neighbours": 2, "J_meV": 0.1}]}, "ground_state": {"method": "r²SCAN", "program": "dft", "energy_above_hull_meV_per_atom": 42, "magnetic_order": "ferromagnetic", "kind_of_order_is_decided_in_this_method": false}, "notes_on_the_results": {"notes": ["An oxide or a halide without a gap is often a false metal, whose couplings can be far from the real crystal's.", "In this calculation it is a metal. Divalent silver is like divalent copper, for which KCuF₃ came out over four times too warm, and it has hardly been tested here.", "All of one atom's couplings add up to: Ag +39.0 meV. The model fades them out between 12 and 24 Å, and each sum is of the faded ones, though the chief couplings are given whole.", "In the model this order is stable against every small turn, so no spiral, canting or other order lies lower.", "Moments this small change their size as they turn, which the model leaves out, so the temperatures may be wrong by a factor of two or more.", "The magnons are from linear spin-wave theory without anisotropy. Their stiffness is the geometric mean of three principal values that run from 59 to 240 meV Å². The higher magnons would be broadened by the electrons' spin flips. The model holds these small moments at a fixed size, so its magnons may be far off.", "The response is on a k-mesh of 525 points, with a smearing of 0.1 eV.", "A metal's distant couplings converge slowly. In our test on 142 metals of up to 16 atoms, by the force theorem, a k-mesh 1.5 times as fine, with the couplings faded out by 36 Å, changed the mean-field temperature by a median 1%. It changed those stiffnesses and magnon speeds that we would give as values by a median 3%, and one in ten by over 14%, and it reversed the order's stability against small turns in 9 of the metals.", "The remaining notes are on the crystal's structure and ground state.", "The magnetic order is undecided, since the lowest states are too close to rank with confidence.", "The gap depends on the order: in r²SCAN and on the same k-points, another state, with opposed spins and no net moment, has a gap of 0.32 eV."]}, "run_times": {"this_property": ["r²SCAN single point (14 atoms, 105 k-points, spin-polarised, light settings): 23 s on 4 vCPUs (Intel Xeon).", "r²SCAN single point with exchange couplings (14 atoms, 525 k-points, spin-polarised): 4.7 min on 16 vCPUs (Intel Xeon).", "UppASD, classical Heisenberg Monte Carlo temperature scan with the model's ground state and spin waves (4 spins and 2,470 couplings per cell, supercells of some thousands of spins): 3.0 min on 2 vCPUs (AMD EPYC).", "Together these used 82 vCPU-minutes."]}}